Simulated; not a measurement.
{"formula": "KPt2S3", "space_group": "R-3m", "property": "point defect", "of": {"defect": "interstitial H"}, "method": {"name": "HSE06 supercell at one k-point, with the atoms held where r²SCAN left them after a search in PBEsol, and corrected for its size", "program": "VASP 6.6.1, with our DFT code for the band gap and the permittivities, and pydefect 0.10.1 for the correction", "known_error": "Hydrogen's levels were 0.09 eV from measured ones on average in eight semiconductors."}, "notes": ["Charges from +1 to −1 were calculated, in a supercell of 48 atoms whose images lie 10.4 Å apart. There, at one mean-value k-point, away from Γ, VASP relaxed twelve defect structures with PBEsol, and then, with r²SCAN, the best at each charge that the defect held. A relaxation stops, often at its first step in the second functional, once it is predicted to gain under 4 meV more in the first or 8 meV in the second, and that gain is counted. One that runs out of steps may have up to 50 meV left. The size correction (after Kumagai and Oba) uses a static permittivity of 5.4 to 13.2 by axis.", "Only its likeliest places were calculated, so a lower one may have been missed. Only the nearest neighbours are listed, so longer bonds may be left out.", "The remaining notes are on the crystal's structure and ground state.", "The gap in r²SCAN is typically 20 to 30% too narrow, by our tests."], "values": {"host_band_gap_eV": 2.12, "stable_charges": [1, 0, -1], "transition_levels": [{"charges": "+1/0", "above_valence_band_eV": 0.76, "below_conduction_band_eV": 1.35}, {"charges": "0/-1", "above_valence_band_eV": 1.58, "below_conduction_band_eV": 0.53}]}, "structure": {"cell": {"a": 7.087, "c": 19.208}, "sites": [["K", "6c", 0, 0, 0.194], ["Pt", "3a", 0, 0, 0], ["Pt", "9e", 0.5, 0, 0], ["S", "18h", 0.1704, 0.8296, 0.0613]], "relaxed_in": "r²SCAN", "starting_structure": "a measured one from the Crystallography Open Database"}, "ground_state": {"method": "r²SCAN", "program": "our DFT code", "energy_above_hull_meV_per_atom": 0, "magnetic_order": "none"}, "notes_on_the_results": {"notes": ["VASP then ran HSE06 on three of the defect's structures and on the perfect cell, with the atoms held. Those are the states that were stable in r²SCAN or might become so, and the hybrid hasn't tested any other charge. The valence-band top is the perfect cell's highest level, moved by r²SCAN's step from its k-point to the true top, and the gap of 2.1 eV is HSE06's by our DFT code. These values leave out spin–orbit coupling, which narrows the ground state's gap by 0.10 eV.", "As the Fermi level rises through the gap, the defect's charge goes from +1 to 0, then −1. (+1/0) lies 0.76 eV above the valence-band top and 1.35 eV below the conduction-band bottom. (0/−1) lies 1.58 eV above the valence-band top and 0.53 eV below the conduction-band bottom.", "Counting from the valence-band top, the study from r²SCAN's energies, in the same gap, has (+1/0) at 1.02 eV; (0/−1) at 1.60 eV.", "At a charge of +1, it has 2 Pt at 1.77 Å. At a charge of 0, with one unpaired electron and 80% of the atoms' spin on one Pt and one S, it has 1 S at 1.37 Å. At a charge of −1, it has 1 S at 1.37 Å."]}, "run_times": {"this_property": ["Our DFT code, r²SCAN single point (12 atoms, 50 k-points): 4 s on 4 vCPUs (Intel Xeon 6975P-C).", "Our DFT code, HSE06 single point (12 atoms, 4×4×4 k-mesh): 22 s on 16 vCPUs (AMD EPYC).", "Our DFT code, r²SCAN single point with band energies (12 atoms, 4×4×4 k-mesh, bands at 4 k-points): 9 s on 4 vCPUs (Intel Xeon).", "Our DFT code, r²SCAN DFPT Γ-point phonons, permittivity and Born charges with their ground state (12 atoms, 108 k-points, further k-points of its own for the field's response): 56 s on 16 vCPUs (AMD EPYC).", "pydefect, finite-size charge corrections, 14 runs: 1 to 3 s each on 4 vCPUs (AMD EPYC), summing to 29 s.", "Its runs, timed or not, include those on the perfect crystal, and the semilocal search for the defect's structures."]}}